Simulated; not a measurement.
{"formula": "Sc4ZrCo", "space_group": "C2/m", "property": "magnetic ground state among collinear orders", "method": {"name": "r²SCAN", "program": "dft", "known_error": "On metals of V to Ni other than oxides and halides in our tests, it told rightly whether a magnet has a net moment or is an antiferromagnet in 82 of 96, made strong magnets' net moments 14% too large on average, and gave moments to 13 of 22 that have no magnetic order. Its competing phases and elements may have used any of our builds. Put on one zero, their energies agreed within 0.13 meV per atom in nine of ten, but about one magnetic run in fifty ended in another state."}, "notes": ["The moments are spins alone, and a site's is that within a sphere whose radius is about 0.4 of its atom's shortest bond.", "A label such as Sc1 counts that element's sites, in the structure's order.", "The polarisation is averaged over about 0.1 eV.", "Moments that are too large can reverse the polarisation's sign, as they do in iron.", "r²SCAN puts the magnetic metals Cr, Fe and Co too low in energy beside many of their compounds, so one that has been made can seem unstable, most of all where that element is among its competing phases.", "In our tests r²SCAN made most magnetic metals' net moments too large, a few by over half. A weak moment can be several times too large, and even a large one may not be real."], "caution": "Some of these results are doubtful; see the notes after them.", "values": {"magnetic_order": "ferrimagnetic", "kind_of_order_is_decided_in_this_method": true, "net_moment_μB_per_formula_unit": 0.14, "magnetisation_T": 0.012, "site_moments_μB": {"Sc1": -0.05, "Sc2": -0.04, "Zr": -0.43, "Co": 1.24}, "spin_polarisation_at_fermi_level_percent": 38, "list_of_orders": [{"order": "parallel spins on Co", "energy_meV_per_magnetic_atom": 0}, {"order": "spins opposed in none of the Zr–Zr pairs at 3.27 Å, none of the Co–Co pairs at 3.27 Å, all of the Co–Zr pairs at 3.81 Å, half at 5.70 Å and half of the Co–Co pairs at 5.78 Å (0.3 μB on Zr)", "energy_meV_per_magnetic_atom": 9.0}, {"order": "parallel spins (0.2 μB on Zr)", "energy_meV_per_magnetic_atom": 19.9}, {"order": "spins opposed in all of the Zr–Zr pairs at 3.27 Å, all of the Co–Co pairs at 3.27 Å, none of the Co–Zr pairs at 3.81 Å, half at 5.70 Å and half of the Co–Co pairs at 5.78 Å", "energy_meV_per_magnetic_atom": 87}]}, "structure": {"cell": {"a": 11.097, "b": 3.271, "c": 7.613, "beta": 111.46}, "sites": [["Sc", "4i", 0.3337, 0, 0.2056], ["Sc", "4i", 0.3682, 0, 0.6352], ["Zr", "2a", 0, 0, 0], ["Co", "2c", 0, 0, 0.5]], "relaxed_in": "r²SCAN", "starting_structure": "a calculated one from the Alexandria database"}, "ground_state": {"method": "r²SCAN", "program": "dft", "energy_above_hull_meV_per_atom": 57}, "notes_on_the_results": {"notes": ["By their coarse meshes of k-points, the list's energies can be several meV off.", "The sites' moments are largely cancelled by an opposed spin that is spread over the other atoms and between them.", "This is the lowest state found from 11 collinear starts. The list's distances and energies, per Co, are from rougher runs with fewer k-points, on the structure relaxed from parallel spins. The order that ends lowest has none of Zr–Zr at 3.27 Å, none of Co–Co at 3.27 Å, all of Co–Zr at 3.81 Å, all at 5.70 Å and none of Co–Co at 5.78 Å opposed. The list leaves out further states, from +23 up."]}}